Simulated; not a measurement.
{"formula": "YScTeSe", "space_group": "R3m", "property": "band gap", "method": {"name": "HSE06, without phonons or spin–orbit coupling, but for the values that name the coupling", "program": "dft", "known_error": "In our tests HSE06 closed several narrow gaps, of up to 0.3 eV, and an optical one of 0.75 eV. A zero can also be false where the real crystal has a lower symmetry."}, "notes": ["The calculation keeps the crystal's symmetry, so it could miss a gap that needs orbitals or charges to order, or atoms to pair."], "structure": {"cell": {"a": 3.999, "c": 21.386}, "sites": [["Y", "3a", 0, 0, 0], ["Sc", "3a", 0, 0, 0.1879], ["Te", "3a", 0, 0, 0.4298], ["Se", "3a", 0, 0, 0.5913]], "relaxed_in": "r²SCAN", "starting_structure": "a calculated one from the Alexandria database"}, "values": {"band_gap_eV": 0.0, "band_gap_with_spin_orbit_eV": 0.0}, "ground_state": {"method": "r²SCAN", "program": "dft", "energy_above_hull_meV_per_atom": 60, "band_gap_eV": 0.0, "band_gap_with_spin_orbit_eV": 0.0, "magnetic_order": "none"}, "notes_on_the_results": {"notes": ["The valence and conduction bands overlap, by at least 0.36 eV.", "When HSE06 is made self-consistent with spin–orbit coupling, any gap is still under 0.05 eV."]}, "run_times": {"this_property": ["HSE06 single point with band energies (4 atoms, 196 k-points, bands at 9 k-points): 28 s on 16 vCPUs (AMD EPYC).", "HSE06+SOC single point with band energies (4 atoms, 196 k-points, bands at 3 k-points): 2.2 min on 16 vCPUs (AMD EPYC).", "Together these used 42 vCPU-minutes."]}}